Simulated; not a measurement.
{"formula": "RbVOBr4", "space_group": "C2", "property": "refractive index and optical absorption", "method": {"name": "r²SCAN+rVV10 by independent particles, moved to HSE06's gap, without excitons, local fields, phonons or spin–orbit coupling", "program": "dft", "known_error": "In our tests on 54 crystals with direct gaps over 1.2 eV, it missed the refractive index measured below the gap by 3% on average, while Abbe numbers were about a quarter too high, and absorption near the edge was often only half the measured."}, "notes": ["The onsets share the error of HSE06's gap. We have no test on such crystals, and in our tests on other compounds of early transition metals HSE06 was usually wider than the measured gap, mostly an edge of absorption, by 0.4 to 1.0 eV.", "Coordinates of k are in the reciprocal axes of the conventional cell."], "caution": "The crystal's structure or ground state is in some doubt; see the notes after the results.", "values": {"refractive_index_at_long_wavelengths": 2.15, "electronic_permittivity": 4.63, "refractive_index_at_589_nm": 2.72, "refractive_index_at_589_nm_by_polarisation": {"along b": 2.07, "nearly perpendicular to the ab plane": 2.61, "at 8° from a": 3.48}, "birefringence_at_long_wavelengths": 0.388, "birefringence_at_589_nm": 1.41, "abbe_number": null, "onset_of_direct_absorption_at_1_per_μm_eV": 1.98, "onset_above_band_gap_eV": 0.03, "onset_of_direct_absorption_at_10_per_μm_eV": 2.22, "direct_absorption_at_589_nm_per_μm": 4.6, "efficiency_of_an_ideal_solar_cell_0.5_μm_thick_by_direct_absorption_percent": 22.7}, "structure": {"cell": {"a": 12.312, "b": 4.419, "c": 7.472, "beta": 108.79}, "sites": [["Rb", "2a", 0, 0, 0], ["V", "2b", 0, 0.3951, 0.5], ["O", "2b", 0, 0.0402, 0.5], ["Br", "4c", 0.1412, 0.5062, 0.3473], ["Br", "4c", 0.1503, 0.5016, 0.8026]], "relaxed_in": "r²SCAN+rVV10", "starting_structure": "a calculated one from the Alexandria database"}, "ground_state": {"method": "r²SCAN+rVV10", "program": "dft", "energy_above_hull_meV_per_atom": 24, "magnetic_order": "none"}, "notes_on_the_results": {"notes": ["Every transition is moved up by 0.93 eV, which makes the least direct gap 1.97 eV, as in HSE06. The band gap in HSE06 is 1.95 eV, and without phonons nothing is absorbed between the two.", "The transition across r²SCAN+rVV10's least direct gap, at a point near k = (0.66, 0, 0), is weak: its Kane energy 2|p|²/m is 0.04 eV, as a mean over polarisations. No transition at that point up to 3.0 eV higher has a mean Kane energy of 1 eV.", "Some polarisation reaches 1 per μm at 1.97 eV, and at 2.11 eV all of them do, a spread of 0.14 eV. The first polarisation lies at 11° from a and the last along b, 90° apart.", "Up to 9 eV, the mean ε₂, smoothed by 0.1 eV, has peaks of 4.2 at 2.4 eV, 4.7 at 4.5 eV, 4.5 at 6.1 eV and 2.7 at 7.6 eV.", "Light of 589 nm lies above the direct gap, so the index there is the real part of a complex one, which we haven't tested and which can change fast with the wavelength. The mean index doesn't rise from 656 nm to 486, where it is 2.48 and 2.21, so it has no Abbe number.", "The mean indices, the absorption, its onsets and the efficiency are from n and k averaged over the three principal polarisations, whose permittivities are the eigenvalues of the complex tensor. The electronic permittivity is the mean of those eigenvalues in the static limit, and so needn't be the mean index squared. At 589 nm the three polarisations have indices of 2.07, 2.62 and 3.47, and coefficients 4πk/λ of 0.96, 1.5 and 11 per μm. The onsets that are given for single polarisations are for linear ones, which needn't be these. Where the polarisations differ much, a real film or powder can be far from their mean, depending on its grains' size and orientation.", "Sunlight (AM1.5G) offers 15.8 mA/cm² above the band gap of 1.95 eV, of which a film 500 nm thick on a mirror, with no reflection at its front, absorbs 14.9. With only the radiative loss of a perfect absorber with that gap, a film's efficiency would be 22.7%.", "The remaining notes are on the crystal's structure and ground state.", "The crystal's strongest bonds, judged by their lengths, formed layers before its relaxation, and now form a three-dimensional network.", "At its size, the gap in r²SCAN+rVV10 is typically 20 to 40% too narrow, by our tests, and can be under half the real one."]}, "run_times": {"this_property": ["HSE06 single point with band energies (7 atoms, 72 k-points, bands at 5 k-points): 14 s on 16 vCPUs (AMD EPYC).", "r²SCAN+rVV10 single point with independent-particle optics (7 atoms, 100 k-points, 68 bands, k·p interpolation between the k-points): 48 s on 4 vCPUs (AMD EPYC).", "r²SCAN+rVV10 single point with independent-particle optics (7 atoms, 100 k-points, 1 k-point for the optics, 17 empty bands): 36 s on 4 vCPUs (Intel Xeon).", "Together these used 9.3 vCPU-minutes."]}}